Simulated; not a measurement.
{"formula": "Ba3Ir(CN)3", "space_group": "P6_3/m", "property": "point defect", "of": {"defect": "O on N's site"}, "method": {"name": "r²SCAN supercell at one k-point, searched from several starting structures in PBEsol, relaxed in VASP, given its energies by single points in our DFT code, corrected for its size, and set against HSE06's band edges", "program": "VASP 6.6.1 for the supercells' structures, with our DFT code for their energies, our DFT code for the band edges and the permittivity, and pydefect 0.10.1 for the correction", "known_error": "Twenty donors' levels were 0.15 eV from measured ones on average, but the seven deeper than 0.1 eV were 0.4 off and the worst 1.4; formation energies were 0.5 eV off for Schottky and Frenkel pairs, nearly all in halides, and a like calculation of neutral oxygen vacancies was 0.8 eV off. All those tests but the oxygen vacancies' had VASP's energies for the supercells, and not our DFT code's. The cells weren't relaxed again in our DFT code, which would usually change the energies only slightly."}, "notes": ["Charges from +1 to −1 were calculated, in a supercell of 60 atoms whose images lie 10.9 Å apart. There, at one mean-value k-point, away from Γ, VASP relaxed ten defect structures with PBEsol, and then, with r²SCAN, the best at each charge that the defect held. A relaxation stops, often at its first step in the second functional, once it is predicted to gain under 4 meV more in the first or 8 meV in the second, and that gain is counted. One that runs out of steps may have up to 50 meV left. The size correction (after Kumagai and Oba) uses a static permittivity of 11.6 to 14.3 by axis.", "N₂ and O₂ are taken as no richer than at 1000 K and 1 bar, and all else is at 0 K.", "Only the nearest neighbours are listed, so longer bonds may be left out."], "caution": "Some of these results are doubtful; see the notes after them.", "structure": {"cell": {"a": 9.267, "c": 5.793}, "sites": [["Ba", "6h", 0.3757, 0.0715, 0.25], ["Ir", "2c", "1/3", "2/3", 0.25], ["C", "6h", 0.1477, 0.6994, 0.25], ["N", "6h", 0.0303, 0.7262, 0.25]], "relaxed_in": "r²SCAN", "starting_structure": "a calculated one from the Materials Project"}, "values": {"host_band_gap_eV": 1.14, "stable_charges": [1, -1], "further_charges_may_be_stable": true, "transition_levels": [{"charges": "+1/-1", "above_valence_band_eV": 0.9, "below_conduction_band_eV": 0.23}], "formation_energy_with_fermi_level_at_valence_band_top_eV": {"+1": 1.18, "-1": 2.98}, "formation_energy_with_fermi_level_in_mid_gap_eV": 1.75, "growth_for_these_energies": {"favours_the_defect": "most", "chemical_potentials_from_elements_at_0_K_eV": {"O": -4.05, "N": -1.15}, "in_equilibrium_with": ["elemental C", "elemental Ir", "solid BaO from the Materials Project"]}}, "ground_state": {"method": "r²SCAN", "program": "our DFT code", "energy_above_hull_meV_per_atom": 0, "magnetic_order": "none"}, "notes_on_the_results": {"notes": ["Aligned by the mean electrostatic potential, HSE06's valence-band top lies 0.20 eV below r²SCAN's, and its conduction-band bottom 0.24 eV above r²SCAN's, whose gap is 0.69 eV with the supercell's settings. These values leave out spin–orbit coupling, which hardly changes the ground state's gap. Unless it is said below, a deep level stays put while those edges move, so its depth changes by that edge's shift.", "The formation energies and levels are from single points in our DFT code with r²SCAN, at the same k-point, on the structures that VASP relaxed: the perfect cell's and the defect's at charges of +1, 0 and −1. The elements' energies are our DFT code's too, as the chemical potentials are. The structures, the spins, the orbitals that decide which states count and the trapped electron's binding are VASP's. So are r²SCAN's own gap and band edges above.", "The level (+1/−1) is where those two charges cross, but the charge 0 may be stable between them, since the search for a trapped electron found only one that has at most a quarter of its orbital on any one atom, and whose depth this method can't give. Such a carrier can still be a small polaron that one atom shares with its neighbours. By r²SCAN or r²SCAN+rVV10, with the self-interaction taken out, most that we examined had over two thirds of their orbital on seven atoms. The charge of −1 may not be stable at all, since the state at a charge of 0 may lie lower.", "At a charge of +1, it has 1 C at 1.26 Å, where N had 1 C at 1.23 Å. At a charge of −1, it has 1 C at 1.37 Å, where N had 1 C at 1.23 Å, and lies 0.5 Å off the site.", "These further numbers aren't settled. A state at a charge of 0 isn't counted, since a carrier might trap itself more deeply. If it is counted, then by r²SCAN's own states, at +1, 0 and −1, the metastable (+1/0) lies 0.22 eV below the conduction-band bottom. At a charge of 0 the search for a trapped electron found one that is bound by 0.37 eV, but only 20% of it lies on its leading atom. The distortion that traps the electron costs 0.64 eV, so that its light would peak at 0.13 eV.", "The remaining notes are on the crystal's structure and ground state.", "At its size, the gap in r²SCAN is typically 20 to 40% too narrow, by our tests, and can be under half the real one."]}, "run_times": {"this_property": ["Our DFT code, r²SCAN single point, 5 runs: from 18 s (20 atoms, 36 k-points) to 2.0 min (60 atoms, 1 k-point, spin-polarised) on 4 vCPUs, summing to 5.0 min.", "Our DFT code, HSE06 single point with band energies (20 atoms, 45 k-points, bands at 2 k-points): 2.6 min on 16 vCPUs (AMD EPYC).", "Our DFT code, HSE06 single point (20 atoms, 45 k-points): 1.8 min on 16 vCPUs (AMD EPYC).", "Our DFT code, r²SCAN single point with band energies (20 atoms, 80 k-points, bands at 4 k-points): 19 s on 4 vCPUs (AMD EPYC).", "Our DFT code, r²SCAN DFPT Γ-point phonons, permittivity and Born charges with their ground state (20 atoms, 96 k-points, further k-points of its own for the field's response): 99 s on 16 vCPUs (AMD EPYC).", "pydefect, finite-size charge corrections, 19 runs: 2 to 5 s each on 4 vCPUs (AMD EPYC), summing to 53 s.", "Its runs, timed or not, include those on the perfect crystal, and any on an element, but not those behind its hull of competing phases."]}}